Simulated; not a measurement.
{"formula": "Zn2Fe3CrO8", "space_group": "R-3m", "property": "infrared spectrum", "method": {"name": "r²SCAN+U (U = 2.5 eV on Fe and 1 eV on Cr), from the harmonic vibrations at Γ and the Born charges, with those charges from Berry phases, and with the electronic permittivity in HSE06", "program": "dft", "known_error": "In our tests of r²SCAN on 200 measured infrared and Raman lines of 41 crystals, half of the frequencies were within 1.6% and nine in ten within 7%, soft ones worst, but no intensity was compared with a measurement; none of those tests was on a magnet."}, "notes": ["In our tests HSE06's electronic permittivity was 5% below the measured one in MnO, and 7 to 25% below PBEsol+U's in four oxides.", "By symmetry, the optical modes are 4A1g + 5Eg, seen in Raman spectra alone; 6A2u + 8Eu, seen in infrared spectra alone; and 2A1u + A2g, seen in neither.", "Only a few kinds of bond are examined in naming a mode's motion, so it may also stretch others.", "The lines are at their harmonic, transverse frequencies. Stability away from Γ wasn't calculated. Intensities are areas, averaged over directions and for a mole of the formula as it's written. A relative one has the largest as 100, and is null where symmetry forbids the line. Brackets give the direction of the field that is absorbed. Only the main shares of the kinetic energy are given.", "The remaining notes are on the crystal's structure and ground state.", "In our tests on oxides, the gap in r²SCAN with a U missed measured ones by 0.5 eV on average, and was about as often too wide as too narrow.", "r²SCAN+U can choose the wrong magnetic order, or give one to a crystal that really has none."], "caution": "Some of these results are doubtful; see the notes after them.", "structure": {"cell": {"a": 5.958, "c": 14.552}, "sites": [["Zn", "6c", 0, 0, 0.3745], ["Fe", "9d", 0.5, 0, 0.5], ["Cr", "3a", 0, 0, 0], ["O", "6c", 0, 0, 0.2399], ["O", "18h", 0.1522, 0.8478, 0.0851]], "relaxed_in": "r²SCAN+U (U = 2.5 eV on Fe and 1 eV on Cr)", "starting_structure": "a calculated one from the Materials Project"}, "values": {"infrared_active_lines": 14, "strongest_line_cm-1": 369, "its_intensity_km_per_mol": 2396, "total_intensity_km_per_mol": 10345, "highest_polar_longitudinal_frequency_cm-1": 661, "lines": [{"frequency_cm-1": 124, "symmetry": "A1u", "relative_intensity": null, "raman_active": false, "kinetic_energy": "Fe 94%"}, {"frequency_cm-1": 149, "symmetry": "Eu (⊥ c)", "relative_intensity": 0, "raman_active": false, "kinetic_energy": "Fe 73%"}, {"frequency_cm-1": 163, "symmetry": "Eu (⊥ c)", "relative_intensity": 0, "raman_active": false, "kinetic_energy": "Zn 48%, Fe 41%"}, {"frequency_cm-1": 176, "symmetry": "Eg", "relative_intensity": null, "raman_active": true, "kinetic_energy": "Zn 95%"}, {"frequency_cm-1": 177, "symmetry": "A2u (∥ c)", "relative_intensity": 4, "raman_active": false, "kinetic_energy": "Zn 54%, Cr 23%, O 16%"}, {"frequency_cm-1": 180, "symmetry": "A1g", "relative_intensity": null, "raman_active": true, "kinetic_energy": "Zn 94%"}, {"frequency_cm-1": 234, "symmetry": "Eu (⊥ c)", "relative_intensity": 15, "raman_active": false, "kinetic_energy": "Fe 59%, Cr 33%"}, {"frequency_cm-1": 317, "symmetry": "Eu (⊥ c)", "relative_intensity": 93, "raman_active": false, "kinetic_energy": "Fe 59%, O 19%, Zn 18%"}, {"frequency_cm-1": 338, "symmetry": "A2u (∥ c)", "relative_intensity": 3, "raman_active": false, "kinetic_energy": "Fe 52%, O 16%, Zn 16%"}, {"frequency_cm-1": 338, "symmetry": "A2g", "relative_intensity": null, "raman_active": false, "kinetic_energy": "O 100%"}, {"frequency_cm-1": 350, "symmetry": "Eg", "relative_intensity": null, "raman_active": true, "kinetic_energy": "O 100%"}, {"frequency_cm-1": 369, "symmetry": "Eu (⊥ c)", "relative_intensity": 100, "raman_active": false, "kinetic_energy": "O 72%, Fe 21%"}, {"frequency_cm-1": 379, "symmetry": "A1u", "relative_intensity": null, "raman_active": false, "kinetic_energy": "O 94%"}, {"frequency_cm-1": 389, "symmetry": "A2u (∥ c)", "relative_intensity": 63, "raman_active": false, "kinetic_energy": "Fe 66%, O 31%"}, {"frequency_cm-1": 392, "symmetry": "Eg", "relative_intensity": null, "raman_active": true, "kinetic_energy": "O 100%"}, {"frequency_cm-1": 417, "symmetry": "Eu (⊥ c)", "relative_intensity": 38, "raman_active": false, "kinetic_energy": "O 75%, Cr 22%", "motion": "stretches Cr–O"}, {"frequency_cm-1": 444, "symmetry": "A2u (∥ c)", "relative_intensity": 54, "raman_active": false, "kinetic_energy": "Cr 42%, O 34%, Fe 24%", "motion": "stretches Cr–O"}, {"frequency_cm-1": 463, "symmetry": "A1g", "relative_intensity": null, "raman_active": true, "kinetic_energy": "O 95%", "motion": "stretches Zn–O"}, {"frequency_cm-1": 466, "symmetry": "Eg", "relative_intensity": null, "raman_active": true, "kinetic_energy": "O 96%", "motion": "stretches Zn–O and Cr–O"}, {"frequency_cm-1": 485, "symmetry": "Eu (⊥ c)", "relative_intensity": 1, "raman_active": false, "kinetic_energy": "O 98%"}, {"frequency_cm-1": 542, "symmetry": "A2u (∥ c)", "relative_intensity": 12, "raman_active": false, "kinetic_energy": "O 81%", "motion": "stretches Zn–O"}, {"frequency_cm-1": 548, "symmetry": "Eu (⊥ c)", "relative_intensity": 47, "raman_active": false, "kinetic_energy": "O 81%", "motion": "stretches Zn–O"}, {"frequency_cm-1": 578, "symmetry": "Eg", "relative_intensity": null, "raman_active": true, "kinetic_energy": "O 99%"}, {"frequency_cm-1": 584, "symmetry": "A1g", "relative_intensity": null, "raman_active": true, "kinetic_energy": "O 99%", "motion": "stretches Cr–O and Zn–O"}, {"frequency_cm-1": 643, "symmetry": "A2u (∥ c)", "relative_intensity": 0, "raman_active": false, "kinetic_energy": "O 95%", "motion": "stretches Zn–O"}, {"frequency_cm-1": 670, "symmetry": "A1g", "relative_intensity": null, "raman_active": true, "kinetic_energy": "O 100%", "motion": "stretches Zn–O"}]}, "ground_state": {"method": "r²SCAN+U", "program": "dft", "energy_above_hull_meV_per_atom": 0, "magnetic_order": "ferrimagnetic"}, "notes_on_the_results": {"notes": ["The second strongest line, at 317 cm⁻¹, is 93% as strong as the strongest, so a small error could make them change places.", "The Born charges, as means over directions and each element's atoms, are 2.37 for Zn, 3.49 for Fe, 2.71 for Cr and −2.24 for O. A line's dipole needn't follow from the mean Born charges, since their principal values run from 2.80 to 4.86 for Fe and from 2.29 to 3.57 for Cr."]}, "run_times": {"this_property": ["r²SCAN+U finite-difference Γ-point phonons with their ground state (14 atoms, 5×5×5 k-mesh, spin-polarised): 90 s on 16 vCPUs (AMD EPYC).", "r²SCAN+U single point with Berry-phase polarisation, 12 runs (14 atoms, 5×5×5 k-mesh, spin-polarised): 14 to 60 s each on 4 vCPUs, summing to 8.0 min.", "HSE06 single point (14 atoms, 3×3×3 k-mesh, spin-polarised): 12 s on 16 vCPUs (AMD EPYC).", "HSE06 DFPT permittivity and Born charges with their ground state (14 atoms, 3×3×3 k-mesh, further k-points of its own for the field's response, spin-polarised): 6.8 min on 16 vCPUs (AMD EPYC).", "Together these used 2.8 vCPU-hours."]}}